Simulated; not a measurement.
{"property": "migration barrier, by several methods", "host": "HfO2", "host_structure": "monoclinic", "defect": "interstitial S", "charge": 2, "unpaired_electrons": 0, "definition": "The highest point of the lowest path that was found on which the guest can travel without end in at least one direction, counted from the defect's lowest form (a form is a relaxed local minimum), at a fixed charge and spin. As for diffusion in equilibrium, the path needn't pass through that form, though a guest that starts there has to get out of it first. The guest may take a host atom's site while that atom stays beside it (within 3.3 Å for the lowest form, unless the path has a lower one, and about 4.7 Å on the way, or 0.3 Å more in the larger cell). It leaves out the energy to form the defect, and any trapping at others. That path is r²SCAN's, for travel within the (1 0 0) plane. A rough first look in r²SCAN tried the charges +2, 0 and −2. This one was taken as the lowest of those over part of the gap. It needn't be the stable one at a given Fermi level.", "in_every_method": "The structures are r²SCAN's, in fixed supercells on the host's r²SCAN lattice, and the other methods' values are at those. A method shares the doubts of those that it builds on. There is no zero-point, thermal or spin–orbit term, and the two functionals have no added dispersion term. The values are for supercells with no spin polarisation, and a state with opposite moments on two parts of the defect can be lower. A charged cell has a uniform background, and no correction, which would nearly cancel in a barrier.", "check_against_measurements": "The only measured barriers of interstitials in oxides were of H, Li and He in TiO₂, SnO₂ and In₂O₃. The methods agreed far better with each other than with those. The search can miss a lower form or path, which no later method would mend, and a measured barrier can include trapping or be along a harder direction.", "methods": [{"method": "r²SCAN", "program": "dft", "how": "Plane-wave PAW DFT, on the host's r²SCAN lattice, with the supercell fixed and all atoms free. Forms were relaxed from many starts and joined by climbing-image elastic bands, in r²SCAN at 420 eV, in 96 sites with one mean-value k-point. The search then went on from its low forms and hops in 240 sites with the Γ point. In all it took 142 relaxations and 120 bands in r²SCAN. r²SCAN's barrier is from single points on the deciding structures, at 520 eV with one mean-value k-point. Those runs were made earlier, and aren't among the times below.", "known_error": "It missed 5 measured barriers in oxides by 0.42 eV on average (at worst 1.16 too low).", "barrier_eV": 2.49}, {"method": "HSE06", "program": "dft", "how": "r²SCAN's value, plus the change from r²SCAN to HSE06 in self-consistent single points, in 96 sites at 520 eV with one mean-value k-point.", "known_error": "It missed 5 measured barriers in oxides by 0.44 eV on average (at worst 1.17 too low).", "barrier_eV": 2.5}, {"method": "RPA+ on r²SCAN's orbitals", "program": "dft", "how": "r²SCAN's value, plus the change from r²SCAN to exact exchange with random-phase correlation and a local short-range correction, evaluated once on r²SCAN's orbitals. That is for the whole cell of 96 sites at 500 eV, without the cores' correlation, at the one k-point (½, ½, 0).", "known_error": "It missed 5 measured barriers in oxides by 0.47 eV on average (at worst 1.16 too low). Another k-point moved its change by up to 0.24 eV in a test with a small gap, and by 0.03 or less in four others.", "barrier_eV": 2.58, "each_run_with_its_scf": ["63.0 minutes on 60 vCPUs, with 39 GiB", "46.9 minutes on 60 vCPUs, with 38 GiB"]}, {"method": "RPA+ on HSE06's orbitals", "program": "dft", "how": "HSE06's value, plus the change from HSE06 to exact exchange with random-phase correlation and a local short-range correction, evaluated once on HSE06's orbitals. That is for the whole cell of 96 sites at 500 eV, without the cores' correlation, at the one k-point (½, ½, 0).", "known_error": "It missed 5 measured barriers in oxides by 0.47 eV on average (at worst 1.16 too low). Other k-points moved its change by up to 0.05 eV in five hops in Si and Ge.", "barrier_eV": 2.6, "each_run_with_its_scf": ["69.0 minutes on 60 vCPUs, with 62 GiB", "84.6 minutes on 60 vCPUs, with 61 GiB"]}, {"method": "CCSD(T) embedded in RPA+", "program": "dft", "how": "The value in RPA+ on HSE06's orbitals, plus the change when coupled cluster with singles, doubles and perturbative triples replaces it for 90 electrons on and around 1 S, 1 Hf and 8 O, in the same cell and at the same k-point. It keeps about 8 to 11 virtual natural orbitals for each occupied one, with an MP2 correction for more. The rest of the crystal stays in RPA+.", "known_error": "It missed 5 measured barriers in oxides by 0.46 eV on average (at worst 1.13 too low). A larger region or more virtual orbitals moved it by up to 0.03 eV in five simple closed-shell hops.", "barrier_eV": 2.61, "each_run_with_its_scf_and_rpa": ["266.5 minutes on 60 vCPUs, with 64 GiB", "191.4 minutes on 60 vCPUs, with 66 GiB"]}], "warnings_in_those_runs": {"correlation_precision": "With these settings, the correlated method runs partly below double precision."}, "structures": {"about": "r²SCAN's places in the smaller cell, in Å, of the atoms near the change, at the minimum and then at the saddle, where like atoms are paired by nearness. The saddle needn't lie beside the minimum, so the arrows needn't show a single hop, and an atom's periodic image may be nearer to the guest than the place that is shown. A star marks CCSD(T)'s region.", "unit_cell_ang": [[5.114, 0.0, 0.0], [0.0, 5.182, 0.0], [-0.871, 0.0, 5.223]], "supercell_ang": [[-1.741, 0.0, 10.446], [9.357, 0.0, 5.223], [-0.871, 10.363, 5.223]], "atoms": ["S* 0.00 0.00 0.00 → 0.62 -0.66 0.78", "Hf* 1.27 -2.37 1.33 → 0.95 -2.86 1.72", "O* 0.32 -1.51 -0.63 → 0.28 -1.42 -0.59", "O* -0.02 -0.88 2.02 → -0.36 -1.10 2.01", "O* -0.06 0.86 -1.47 → 0.00 1.06 -1.67", "O* 1.86 -3.77 2.69 → 2.04 -3.96 2.88", "O* -0.49 -3.37 0.95 → -0.56 -3.58 0.72", "O* 2.27 -3.81 0.07 → 2.18 -3.74 0.23", "O* 2.34 -1.25 2.87 → 2.18 -1.37 2.93", "O* 2.77 -1.17 0.25 → 3.00 -0.97 0.02", "O -0.55 1.93 1.07 → -0.59 1.85 1.01", "O -0.93 -4.22 3.61 → -0.59 -3.84 3.29", "Hf 1.98 -0.05 -1.44 → 1.82 0.01 -1.53", "Hf -1.80 0.29 1.77 → -1.88 0.40 1.71", "O -2.42 -1.23 0.33 → -2.36 -1.15 0.28", "O 2.43 1.42 0.03 → 2.28 1.47 0.01", "O 1.85 1.42 2.63 → 1.79 1.35 2.61", "Hf -1.32 2.59 -0.85 → -1.25 2.46 -0.90", "Hf 3.46 0.33 1.69 → 3.41 0.29 1.63", "O -2.83 1.34 0.10 → -2.88 1.37 0.05", "O -1.89 -1.24 -2.29 → -1.94 -1.24 -2.35", "Hf -1.39 -2.79 -0.91 → -1.40 -2.76 -1.00", "Hf 0.79 -0.11 3.88 → 0.82 -0.07 3.97", "O 0.06 -5.94 1.98 → 0.01 -5.99 2.07", "Hf 3.45 -4.89 1.71 → 3.53 -4.89 1.72"]}, "run_times": ["r²SCAN single point, in the DFT code, 2 runs (97 atoms): 17 to 20 s each on 16 vCPUs (AMD EPYC).", "HSE06 single point, in the DFT code, 2 runs (97 atoms): 90 to 100 s each on 16 vCPUs (AMD EPYC).", "RPA+ single point on r²SCAN's orbitals, in the DFT code, 2 runs (97 atoms): 2,814 to 3,783 s each on 60 vCPUs (AMD EPYC, Intel Xeon).", "RPA+ single point on HSE06's orbitals, in the DFT code, 2 runs (97 atoms): 4,139 to 5,077 s each on 60 vCPUs (Intel Xeon).", "CCSD(T) within RPA+ single point on HSE06's orbitals, in the DFT code, 2 runs (97 atoms): 11,488 to 15,992 s each on 60 vCPUs (Intel Xeon)."]}